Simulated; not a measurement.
{"formula": "Hf3Zr3ZnSb2", "space_group": "P-62m", "property": "orbital make-up of the electronic states", "method": {"name": "r²SCAN, with Löwdin's projections of the states", "program": "our DFT code", "known_error": "In our tests on 61 crystals, our DFT code and VASP agreed within 0.05 eV on a centre and 1 point on a share nine times in ten, but another choice of orbitals often changes a share by 10 to 60% of itself, and typically moves a centre by 0.1 eV, or by 0.3 for an early metal's d and 0.7 for a metal's p."}, "notes": ["Our DFT code projects the states on free atoms' orbitals, made orthogonal by Löwdin's method, and our own script averages over energy, so counts and shares are approximate.", "A shell's centre is the mean energy of the middle 80% of its filled states, over all its element's atoms, and its marks are the means around their 10% and 90% points. Its count includes its share of the bonds, so a formally empty shell has one too.", "In our tests against measurement (in arXiv:1505.05245 and arXiv:2007.11150), r²SCAN put the d states of Zn and Cd 1.6 to 3.2 eV too high.", "Energies are from the Fermi level, and states are counted down to −17 eV. A shell may have gaps between its marks, so its centre is a mean and needn't be a level. Weight in a distant band can pull a mark far out, and the centre too.", "Densities of states are of both spins, and are converged to about 5%, except beside narrow peaks and in dips. Those at the Fermi level are averaged over about 0.1 eV, so beside a steep edge they take in its tail.", "The rest of the states lies in shells that aren't named, such as most elements' outer s, or in no orbital, as between the atoms. Most metals' empty p shells aren't projected on, so their neighbours' counts and shares take in part of that weight.", "These states are calculated without spin–orbit coupling, which would split Hf 5d and Sb 5p."], "structure": {"cell": {"a": 7.617, "c": 3.842}, "sites": [["Hf", "3f", 0.2408, 0, 0], ["Zr", "3g", 0.5963, 0, 0.5], ["Zn", "1b", 0, 0, 0.5], ["Sb", "2c", "1/3", "2/3", 0]], "relaxed_in": "r²SCAN", "starting_structure": "a calculated one from the Open Quantum Materials Database"}, "values": {"filled_shells": {"Hf 5d": {"electrons_per_atom": 3.2, "centre_eV": -1.58, "lower_mark_eV": -4.9, "upper_mark_eV": -0.3}, "Zr 4d": {"electrons_per_atom": 3.2, "centre_eV": -1.63, "lower_mark_eV": -5.0, "upper_mark_eV": -0.3}, "Zn 3d": {"electrons_per_atom": 9.9, "centre_eV": -7.25, "lower_mark_eV": -7.3, "upper_mark_eV": -7.2}, "Sb 5s": {"electrons_per_atom": 1.4, "centre_eV": -10.3, "lower_mark_eV": -10.9, "upper_mark_eV": -8.1}, "Sb 5p": {"electrons_per_atom": 3.6, "centre_eV": -3.65, "lower_mark_eV": -5.1, "upper_mark_eV": -1.7}}, "states_at_the_fermi_level_per_eV_per_atom": 0.44, "mean_states_per_eV_per_atom_in_ranges_from_the_fermi_level": {"−1.5 to 0 eV": 0.98, "−0.3 to 0 eV": 0.66, "0 to 0.3 eV": 0.39, "0 to 1.5 eV": 0.63}, "shares_at_the_fermi_level_percent": {"Zr 4d": 50, "Hf 5d": 41, "Sb 5p": 3, "Zn 3d": 1, "the rest": 6}, "states_at_the_fermi_level_per_eV_per_atom_of_its_element": {"Hf 5d": 0.53, "Zr 4d": 0.65, "Zn 3d": 0.03, "Sb 5s": 0.005, "Sb 5p": 0.054}}, "ground_state": {"method": "r²SCAN", "program": "our DFT code", "energy_above_hull_meV_per_atom": 0, "magnetic_order": "none"}, "notes_on_the_results": {"notes": ["Within 1.5 eV of the Fermi level the density of states, per eV and atom and averaged over about 0.1 eV, is highest (1.80) at −0.65 eV. It stays above half of that from −1.13 to −0.38 eV. Within 1.5 eV of the Fermi level it is lowest (0.29) at +0.40 eV."]}, "run_times": {"this_property": ["Our DFT code, r²SCAN single point with density of states (9 atoms, 324 k-points, 1,700-point k-mesh for the density of states): 29 s on 16 vCPUs (AMD EPYC)."]}}